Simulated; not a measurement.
{"formula": "MgRh2Se4", "space_group": "Fd-3m", "property": "band gap under pressure", "method": {"name": "r²SCAN, from cells of slightly less and more volume with the shape and atoms relaxed, at 0 K", "program": "dft", "known_error": "In our tests of r²SCAN on nine mostly stiff crystals without moments, the gap's dE/d ln V was on average 1.0 eV from the measured one and its dE/dP 7 meV per GPa, though a soft crystal's error per GPa can be many times that."}, "caution": "Some of these results are doubtful; see the notes after them.", "structure": {"origin_choice": 2, "cell": {"a": 10.62}, "sites": [["Mg", "8a", 0.125, 0.125, 0.125], ["Rh", "16d", 0.5, 0.5, 0.5], ["Se", "32e", 0.2653, 0.2653, 0.2653]], "relaxed_in": "r²SCAN", "starting_structure": "a calculated one from the Alexandria database"}, "values": {"gap_slope_with_pressure_meV_per_GPa": 10.2, "gap_slope_with_log_volume_eV": -0.91, "least_direct_gap_slope_with_log_volume_eV": -0.62, "hydrostatic_bulk_modulus_GPa": 88.6}, "ground_state": {"method": "r²SCAN", "program": "dft", "energy_above_hull_meV_per_atom": 32, "band_gap_eV": 0.9, "magnetic_order": "none"}, "notes_on_the_results": {"notes": ["With 2% less and more volume (steps of 0.02 in ln V), and the shape and atoms relaxed, the pressure changes by +1.86 and −1.69 GPa, which is a bulk modulus of 88.6 GPa.", "The r²SCAN gap changes by +18 meV when squeezed and by −18 meV when stretched, so dE/d ln V is −0.91 eV and dE/dP is 10.2 meV per GPa.", "The least direct gap changes by +13 meV when squeezed and by −12 meV when stretched, so its dE/d ln V is −0.62 eV and its dE/dP is 7.0 meV per GPa.", "A slope of under 1 eV in the volume is within the method's error, so even its sign is unsure.", "The remaining notes are on the crystal's structure and ground state.", "At its size, the gap in r²SCAN is typically 20 to 40% too narrow, by our tests, and can be under half the real one."]}, "run_times": {"this_property": ["r²SCAN relaxation in a fixed cell, 3 runs (14 atoms, 5×5×5 k-mesh): from 17 s (2 steps) to 24 s (3 steps) on 4 vCPUs (AMD EPYC), summing to 64 s.", "r²SCAN single point with band energies, 3 runs (14 atoms, bands at 12 k-points): from 10 s (3×3×3 k-mesh) to 15 s (4×4×4 k-mesh) on 4 vCPUs (AMD EPYC), summing to 37 s.", "Together these used 6.7 vCPU-minutes."]}}